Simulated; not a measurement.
{"film": "amorphous InGaZnO₄", "defect": "an oxygen vacancy", "method": "Plane-wave PAW DFT in VASP 6.6.1, with the potentials In_d, Ga_d_GW, Zn, O and H, at 450 eV, in a periodic amorphous cell of about 72 metal atoms, made self-consistent at the one k-point (¼, ¼, ¼). Each run begins with a rough one in PBEsol, which in a charged cell gives a BRMIX warning, as it starts from neutral atoms. Every run is a single point at a structure that r²SCAN relaxed in our DFT code, in a cell that a learned potential had quenched. A defect's structure is a minimum from a search about one site. It needn't be the lowest there, nor its charge the stable one. The cell has one defect for about 100 O, and a uniform background cancels any charge. Its O are matched to the perfect film's by the least movement, which also names any vacant site, and a distance from the defect is from the nearest of that site and its H. r²SCAN and LAK are meta-GGAs, and HSE06 is a screened hybrid. A shift is a core electron's binding energy, as XPS sees it, less its element's mean in the perfect cell. An initial-state shift has no hole, and is that of the depth of r²SCAN's 1s level, for the metals too. A shift with the hole comes from the cost in total energy of taking an electron from one atom's O 1s, In 3d, Ga 2p or Zn 2p shell and out of the cell, while the valence electrons relax, without spin, and the atoms and the other core electrons are held. That cost less the 1s level's depth is set against its mean over eight O, or two atoms of that metal, drawn at random from the perfect cell, and the difference is added to the initial-state shift. A defect's cell is aligned with the perfect one on the levels of the half of the atoms that lie furthest from the defect. The atoms described are any hydroxyl's O, the nearest metal to any H on metal and, where electrons are trapped, the nearby metal or pair of metals whose spheres gain most s electrons in r²SCAN. Beside an H, those must also match the metals that hold the electrons in our DFT code. If that leaves no O or no metal, the most changed one is added, which is that within 4 Å whose 1s level the defect moves most, up or down. In, Ga and Zn count as bonded to O within 2.65, 2.35 and 2.5 Å, and to H within 2.45, 2.2 and 2.25, and H to O within 1.3.", "film's_making": "The film is modelled by 8 cubic, periodic and stoichiometric cells of 168 atoms, with no surface and no hydrogen of their own. A learned potential cooled each from a melt, at 10 K/ps from 1,900 to 700 K, at no pressure. r²SCAN relaxed the cells to zero pressure, though a cube keeps a shear stress of about 1 GPa, and aged them: it put a vacancy (neutral, and +2) or a proton at each O, or a hydride beside each metal atom, relaxed, undid that and relaxed again, and kept any form that was over 0.04 eV lower with no O–O or metal–metal bond. A wider search can still find lower ones. A sputtered or ALD film isn't made so, and its structure may differ.", "known_errors": "An initial-state shift can have the wrong sign beside a defect: in our first 450 or so defects, r²SCAN's hole added 0.4 to 1.0 eV at a hydroxyl, and took 0.3 to 1.0 eV from a metal with trapped electrons, 0.2 ± 0.1 from a hydride's metal and 0.1 ± 0.2 from an O beside a vacancy. Beside a charged defect that was alone, with no free carriers, the shifts would be roughly 0.2 eV higher for each positive charge and lower for each negative one, which can be 100% of them, and that isn't added. The few drawn atoms leave the zero of the shifts with a hole unsure by about 0.04 eV, or 8% of a shift of 0.5 eV. In five defects' cells, a cutoff of 600 eV or four k-points moved r²SCAN's shifts by at most 0.01 eV, or 2% of their mean size. Between gases, such shifts were within about 5% of those of PySCF with all electrons, though each metal had only two or three gases. No larger cell was tried, and no second code has repeated a film.", "lab_check": "Against hydroxyls' measured O 1s shifts in eight crystalline hydroxides and oxyhydroxides, r²SCAN's were 14% (0.16 eV) off on average, mostly too small, which passes our bar of 25%. LAK's and HSE06's were 12% off. In amorphous InGaZnO₄, ZnGa₂O₄ and ZnAl₂O₄, seven separations of O 1s from a metal's line, less the same in that metal's own oxide, were 92% (0.23 eV) off in r²SCAN, which misses that bar, though the sources themselves scatter by 0.1 to 0.3 eV. The shifts of metal–metal bonds in GaSe and InSe had the right sign and were 33% too small, but are too few for a test. No shift at a vacancy or a hydride was checked.", "series": "XPS shifts: oxygen vacancies in amorphous InGaZnO₄", "cell": {"name": "cell 3, site 72", "atoms_with_no_defect": "In24 Ga24 Zn24 O96", "side_Å": 12.92, "film's_density_g/cm³": 5.84}, "charge": "+2", "metals_about_the_vacant_site_in_the_perfect_film": "In2GaZn", "atoms_within_4_Å_of_the_defect_or_described_below,_by_their_numbers_in_this_cell,_xyz_in_Å": "the vacant site: 0.00 0.00 0.00; O 94: -2.18 0.64 -1.00; Zn 63: 0.91 0.42 -2.31; In 17: 1.74 -0.66 1.72; O 160: -0.61 -2.15 -1.55; Ga 30: -1.92 1.94 0.31; In 15: -2.30 -1.38 -0.62; O 164: -0.46 2.79 -0.35; O 92: 0.92 -2.50 1.22; O 139: -1.63 1.43 2.01; O 80: 2.10 -0.93 -1.88; O 100: 1.83 1.50 1.97; Zn 60: -1.82 -0.43 2.48; O 141: 0.14 -0.33 3.15; O 165: -2.19 -1.91 1.35; Zn 67: 0.90 -3.05 -0.64; O 124: 2.15 1.98 -1.83; O 82: -0.50 1.23 -3.21; O 88: 3.51 -0.98 0.58; Ga 25: 1.19 3.34 -1.08; Ga 45: 0.58 1.50 3.39; Zn 50: 3.66 0.12 -1.26; Ga 35: -2.43 1.14 -2.91", "atoms": [{"line": "O 1s of atom 80", "is": "the most changed O within 4 Å", "neighbours_(and_how_many_O_each_metal_has)": "Zn at 1.85 Å (3 O), Zn at 1.97 Å (5 O), In at 2.09 Å (5 O)", "from_the_defect_Å": 2.97, "in_the_perfect_film": "Zn at 1.90 Å (4 O), Zn at 1.93 Å (5 O), In at 2.05 Å (5 O)", "moved_from_there_Å": 0.17, "initial-state_shift_in_r²SCAN_eV": -0.14, "of_which_the_change_from_the_perfect_film_eV": 0.54, "shift_with_the_hole_eV": {"r²SCAN": -0.29, "LAK": -0.3, "HSE06": -0.33}}, {"line": "Zn 2p of atom 63", "is": "the most changed metal within 4 Å", "neighbours": "O at 1.85, 1.86 and 2.04 Å; nearest metal Ga at 2.94 Å", "from_the_defect_Å": 2.52, "in_the_perfect_film": "O at 1.90, 1.94, 2.05 and 2.10 Å; nearest metal Zn at 2.89 Å", "moved_from_there_Å": 0.48, "initial-state_shift_in_r²SCAN_eV": 0.67, "of_which_the_change_from_the_perfect_film_eV": 0.87, "shift_with_the_hole_eV": {"r²SCAN": 0.57, "LAK": 0.61, "HSE06": 0.58}}], "other_atoms_within_4_Å": {"columns": "the atom (and its neighbours), its distance from the defect in Å, its initial-state shift in r²SCAN, and the change in that from the perfect film, in eV", "rows": ["O 94 (InGa2, was InGa2Zn) 2.48 0.39 -0.01", "In 17 (5 O, was 6 O) 2.53 0.31 0.46", "O 160 (InGaZn) 2.72 0.12 0.06", "Ga 30 (4 O) 2.75 0.00 -0.07", "In 15 (4 O, was 5 O) 2.75 -0.22 0.01", "O 164 (Ga3) 2.85 -0.35 -0.39", "O 92 (InGaZn) 2.93 0.15 0.30", "O 139 (GaZn2, was GaZn3) 2.96 -0.04 -0.49", "O 100 (In2Ga) 3.07 0.09 0.19", "Zn 60 (4 O) 3.11 -0.41 -0.19", "O 141 (InGaZn2) 3.17 -0.01 -0.04", "O 165 (In2Zn) 3.20 -0.20 0.08", "Zn 67 (4 O) 3.25 -0.05 0.07", "O 124 (InGaZn2) 3.44 -0.01 0.17", "O 82 (Ga2Zn) 3.48 0.09 0.02", "O 88 (In2Zn2) 3.69 0.08 0.32", "Ga 25 (4 O) 3.71 -0.25 0.01", "Ga 45 (4 O) 3.75 0.03 0.09", "Zn 50 (5 O) 3.87 0.14 0.29", "Ga 35 (5 O) 3.96 0.15 0.01"]}, "initial-state_shifts_in_r²SCAN_of_the_cell's_95_O": {"mean_change_from_the_perfect_film_of_the_12_within_4_Å_eV": 0.06, "greatest_eV": {"here": 0.95, "at_the_same_sites_in_the_perfect_film": 1.0}, "number_over_+0.8_eV": {"here": 3, "at_the_same_sites_in_the_perfect_film": 2}}, "rough_addition_to_the_shifts_beside_the_defect_if_it_were_alone,_with_no_background_or_free_carriers,_as_a_point_charge_in_the_film's_calculated_static_permittivity_eV": 0.4, "mean_seconds_for_one_hole_on_16_vCPUs,_with_the_last_two_starting_from_r²SCAN's_orbitals": {"the start in PBEsol": 304, "r²SCAN": 550, "LAK": 608, "HSE06": 3164}, "run_times": ["r²SCAN ground state, with core levels and field gradients, in VASP, 2 runs (167 to 168 atoms): 440 to 535 s each on 16 vCPUs (AMD EPYC).", "single points with a core hole in r²SCAN, then LAK, then HSE06, in VASP, 2 runs (167 atoms): 4,392 to 4,864 s each on 16 vCPUs (AMD EPYC).", "LAK ground state, with core levels and field gradients, in VASP (167 atoms): 1,265 s on 16 vCPUs (Intel Xeon).", "HSE06 ground state, with core levels and field gradients, in VASP (167 atoms): 2,923 s on 16 vCPUs (Intel Xeon)."]}